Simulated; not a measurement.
{"formula": "La5Co2Zn", "space_group": "I4/mcm", "property": "magnetic moments under pressure", "method": {"name": "r²SCAN, from cells of slightly less and more volume with the shape and atoms relaxed, at 0 K", "program": "dft", "known_error": "In our tests of r²SCAN on three strongly magnetic metals, the net moment's fall with pressure was within 12% of the measured one in two of them, but three times too small in YFe₂, and in 29 crystals whose d ln m/d ln V was 1 or more, another meta-GGA found no magnetic order in half, and typically differed by a factor of two in the rest."}, "notes": ["The remaining notes are on the crystal's structure and ground state.", "r²SCAN puts the magnetic metals Cr, Fe and Co too low in energy beside many of their compounds, so one that has been made can seem unstable, most of all where that element is among its competing phases.", "r²SCAN can give a metal moments that are too large, or that the real one lacks, and can choose the wrong order."], "caution": "Some of these results are doubtful; see the notes after them.", "structure": {"cell": {"a": 8.104, "c": 13.156}, "sites": [["La", "4c", 0, 0, 0], ["La", "16l", 0.1577, 0.6577, 0.1369], ["Co", "8h", 0.3675, 0.8675, 0], ["Zn", "4a", 0, 0, 0.25]], "relaxed_in": "r²SCAN", "starting_structure": "a calculated one from the Alexandria database"}, "values": {"log_moment_slope_with_log_volume": 2.3, "hydrostatic_bulk_modulus_GPa": 35.9}, "ground_state": {"method": "r²SCAN", "program": "dft", "energy_above_hull_meV_per_atom": 77, "magnetic_order": "antiferromagnetic"}, "notes_on_the_results": {"notes": ["With 2% less and more volume (steps of 0.02 in ln V), and the shape and atoms relaxed, in the same magnetic order, the pressure changes by +0.74 and −0.70 GPa, which is a bulk modulus of 35.9 GPa. Each 1% of volume changes a by 0.29% and c by 0.41%.", "The integral of the spin density's size, which is 0.69 μB per atom, changes by −4.73% when squeezed and by +4.45% when stretched, so d ln m/d ln V is 2.30.", "In this method a strain lowers the structure's energy, so it is mechanically unstable, and these results are for it with its symmetry kept.", "The remaining notes are on the crystal's structure and ground state.", "In its magnetic order, a distortion strains the crystal by up to 0.4% and shifts atoms by up to 0.02 Å, which is averaged out in the structure that is given."]}, "run_times": {"this_property": ["r²SCAN relaxation in a fixed cell, 8 runs (32 atoms, 108 k-points, spin-polarised): from 1.7 min (1 step) to 6.5 min (4 steps) on 16 vCPUs, summing to 28 min."]}}